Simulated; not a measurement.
{"formula": "BiInSbO6", "space_group": "P4_2nm", "property": "electric field gradients and quadrupole couplings", "method": {"name": "r²SCAN", "program": "dft", "known_error": "In our tests on 74 crystals, 83 quadrupole couplings of various elements lay typically 10% from the measured ones, and within 25% four times in five, though small ones can be far off."}, "notes": ["The gradients are for atoms at rest. Vzz is the tensor's principal value of largest size. A coupling is the size of eQVzz/h, for the isotope's tabulated quadrupole moment Q (Stone, IAEA, INDC(NDS)-0833, 2021, and for Bi arXiv:2503.19488). A site's number counts its element's sites in the structure's order. The gradients are calculated with harder PAW data than usual, which can change the gradients at elements other than Bi by about a tenth.", "Spin–orbit coupling is left out, which can move the gradients at and beside Bi, In and Sb. In our tests it moved some heavy elements' by next to nothing, and Bi's in Bi₂Se₃ by over half.", "The remaining notes are on the crystal's structure and ground state.", "By the formula's charges, its Bi or Sb has a partly filled s shell, so in the real crystal those ions may split into two valences and open a gap. In our tests BaBiO₃, SrBiO₃ and BiO₂ were metals with one Bi site, but had gaps in lower forms with two."], "caution": "Some of these results are doubtful; see the notes after them.", "values": {"sites": {"Bi": {"Vzz_1e21_V_per_m2": 11.9, "asymmetry": 0.33, "Vzz_axis": "at right angles to c", "isotope": "209Bi", "quadrupole_coupling_size_MHz": 121, "highest_NQR_line_MHz": 20.0}, "In": {"Vzz_1e21_V_per_m2": 6.78, "asymmetry": 0.01, "isotope": "115In", "quadrupole_coupling_size_MHz": 127, "highest_NQR_line_MHz": 21.1}, "Sb": {"Vzz_1e21_V_per_m2": 5.85, "asymmetry": 0.69, "isotope": "121Sb", "quadrupole_coupling_size_MHz": 76.8, "highest_NQR_line_MHz": 21.4}, "O1": {"Vzz_1e21_V_per_m2": -11.2, "asymmetry": 0.66, "isotope": "17O", "quadrupole_coupling_size_MHz": 6.93, "highest_NQR_line_MHz": 1.94}, "O2": {"Vzz_1e21_V_per_m2": -10.9, "asymmetry": 0.61, "isotope": "17O", "quadrupole_coupling_size_MHz": 6.72, "highest_NQR_line_MHz": 1.9}, "O3": {"Vzz_1e21_V_per_m2": -11.5, "asymmetry": 0.66, "isotope": "17O", "quadrupole_coupling_size_MHz": 7.09, "highest_NQR_line_MHz": 1.98}}}, "structure": {"cell": {"a": 4.893, "c": 9.96}, "sites": [["Bi", "2a", 0, 0, 0], ["In", "2a", 0, 0, 0.3307], ["Sb", "2a", 0, 0, 0.6662], ["O", "4c", 0.1825, 0.1825, 0.5094], ["O", "4c", 0.1901, 0.1901, 0.8175], ["O", "4c", 0.2111, 0.2111, 0.1685]], "relaxed_in": "r²SCAN", "starting_structure": "a calculated one from the Alexandria database"}, "ground_state": {"method": "r²SCAN", "program": "dft", "energy_above_hull_meV_per_atom": 70, "magnetic_order": "none"}, "notes_on_the_results": {"notes": ["By Löwdin's projections, Bi's p orbital along the axis of Vzz holds 0.51 electrons, and the two across it 0.53 each on average. These counts move charge from anions to cations, so they compare only between sites with like neighbours, and to about 0.03 electron. In our tests an imbalance of under 0.2 electron followed the gradient poorly.", "At In, Sb, O1, O2 and O3, a coarser mesh of k-points may change the gradient by up to a quarter, or by 0.04 × 10²¹ V/m² where it is small."]}, "run_times": {"this_property": ["r²SCAN single point with electric field gradients (18 atoms, 810 k-points, 800 eV cutoff): 57 s on 16 vCPUs (AMD EPYC).", "r²SCAN single point with electric field gradients (18 atoms, 384 k-points, 800 eV cutoff): 99 s on 4 vCPUs (AMD EPYC).", "r²SCAN single point (18 atoms, 384 k-points): 55 s on 4 vCPUs (AMD EPYC).", "Together these used 25 vCPU-minutes."]}}